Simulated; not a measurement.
{"formula": "H2SeO4", "space_group": "P2_12_12_1", "property": "effective masses", "method": {"name": "r²SCAN+rVV10 without spin–orbit coupling or phonons, as the bare bands' conductivity masses, averaged over each edge's carriers at 300 K", "program": "The DFT code and BoltzTraP2 26.3.1"}, "notes": ["A carrier's mass is the harmonic mean over directions.", "The distance to the next band is the least at one k-point, among the states within 0.1 eV of the edge.", "Coordinates of k are in the reciprocal axes of the conventional cell.", "The remaining notes are on the crystal's structure and ground state.", "In a crystal of molecules, the gap in r²SCAN+rVV10 was typically 35 to 45% narrower than by G₀W₀ in our tests."], "caution": "Some of these results are doubtful; see the notes after them.", "structure": {"cell": {"a": 4.568, "b": 8.078, "c": 8.208}, "sites": [["H", "4a", 0.1996, 0.2264, 0.2033], ["H", "4a", 0.2458, 0.5432, 0.0004], ["Se", "4a", 0.1896, 0.9597, 0.1193], ["O", "4a", 0.0344, 0.8748, 0.2746], ["O", "4a", 0.0476, 0.1428, 0.5349], ["O", "4a", 0.0664, 0.5209, 0.5191], ["O", "4a", 0.15, 0.8576, 0.6692]], "relaxed_in": "r²SCAN+rVV10", "starting_structure": "a measured one from the Crystallography Open Database"}, "values": {"electron_mass_mₑ": 0.63, "electron_masses_by_direction_mₑ": {"along a": 0.6, "along b": 0.6, "along c": 0.7}, "electron_density_of_states_mass_mₑ": 0.62, "effective_density_of_conduction_states_at_300_K_per_cm3": 1.2e+19, "conduction_bottom_at": "Γ", "distance_to_the_next_conduction_band_eV": 1.13, "hole_mass_mₑ": 7.2, "hole_masses_by_direction_mₑ": {"along c": 3.7, "along a": 8.9, "along b": 30}, "hole_density_of_states_mass_mₑ": 11, "effective_density_of_valence_states_at_300_K_per_cm3": 8.8e+20, "valence_top_at": "near k = (0.45, 0, 0)", "distance_to_the_next_valence_band_eV": 0.0}, "ground_state": {"method": "r²SCAN+rVV10", "program": "dft", "energy_above_hull_meV_per_atom": 19, "magnetic_order": "none"}, "notes_on_the_results": {"notes": ["The remaining notes are on the crystal's structure and ground state.", "Its volume ends 6% smaller than in the measured structure from which it began. The calculation leaves out thermal and zero-point expansion."], "on_the_method": {"known_error": "We have no test on crystals of molecules or on bands as narrow as its holes', whose masses depend strongly on the functional, and whose real carriers often hop as small polarons."}}, "run_times": {"this_property": ["r²SCAN+rVV10 single point with band energies, 5 runs (28 atoms, 45 k-points): from 13 s (bands at 40 k-points) to 80 s (bands at 320 k-points) on 16 vCPUs (AMD EPYC), summing to 3.1 min.", "r²SCAN+rVV10 single point with band energies (28 atoms, 45 k-points, bands at 1 k-point): 12 s on 4 vCPUs (AMD EPYC).", "BoltzTraP2, band interpolation and Boltzmann transport (28 atoms, 7 bands, 347 irreducible k-points): 5 s on 4 vCPUs (AMD EPYC).", "Together these used 52 vCPU-minutes."]}}